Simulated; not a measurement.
{"property": "core-level binding energies and their shifts (XPS)", "surface": "bare bixbyite In₂O₃(111)", "species": "HfCl4 (hafnium tetrachloride), adsorbed whole. Its Hf is bonded to 1 O of the surface; 1 of its Cl is bonded to 1 In of the surface.", "structure_from": "r²SCAN+rVV10 in our DFT code relaxed it, after a search with a learned potential. It's the lowest structure found in which the adsorbate stays whole, but the search also met a lower product of a reaction. In that functional it lies at -2.86 eV from the clean slab and the free adsorbate.", "series": ["Core levels after adsorption of compounds of Hf on bare bixbyite In₂O₃(111), changing the ligands", "Core levels after adsorption of the compounds MCl4 on bare bixbyite In₂O₃(111), changing the central atom M", "Core levels after adsorption of HfCl4 on bare oxides, changing the oxide", "Core levels after adsorption of HfCl4 on bixbyite In₂O₃(111), changing how the surface is ended"], "slab": "The slab was cut from the bulk crystal, with 3 trilayers, of which the lowest is held. Its back is bare and relaxed. Here its cell has 72 O, 48 In, Hf and 4 Cl in all, on 1.78 nm², which makes 0.56 of the added species per nm².", "definition": "A binding energy is the energy that takes one electron out of that atom's core shell, with the other electrons relaxed and the nuclei held, as in the main line of an X-ray photoelectron spectrum (XPS). It counts from the clean face's vacuum level, with the substrate's own lines held where they are on the clean face, as spectra are aligned in practice. A measured spectrum counts from the sample's Fermi level, and so lies several eV lower, so it's the distances between the lines here, the substrate's included, that compare with one. A shift is this line less the other, so that a positive one is a higher binding energy. Its initial-state part is the change in the depth of the shell's Kohn–Sham level without a hole, and its final-state part is the rest, which is negative where the hole is better screened. Satellites, multiplets and vibrations are left out.", "method": "Plane-wave PAW DFT in VASP 6.6.1, in r²SCAN, HSE06 and PBEsol, all on that one structure, with a cutoff of 450 eV, real-space projectors, Gaussian smearing of 0.05 eV, the Γ point, and the Coulomb kernel cut off across the vacuum. The PAW files are O, In_d, Hf_sv_GW and Cl_GW. Each energy is the difference of two self-consistent total energies, with and without the hole (ΔSCF). The hole is spherical and has no spin, and the rest of the core is frozen. The runs have no spin. The electron leaves the slab. Our own classical correction turns the thin slab, with a hole in every cell, into a thick solid with one hole. It treats the hole as a charge in a layered dielectric (after Komsa and Pasquarello, Phys. Rev. Lett. 110, 095505, 2013), whose permittivity is the slab's own answer to a field in r²SCAN. With a hole the bands' fillings are held, with few or no empty bands, so VASP's warnings of too few bands and of their order are expected. The energy is minimised until a step gains under 3 meV, or for at most 16 steps (twice, if those still gain over 30), in PBEsol from the ground state's orbitals, and then in each other functional from the last one's. That aims at the state which grows out of the ground state, though where the hole pulls an empty level down, electrons can drift into it. Charges are Bader's, from critic2, and count the hole's own. They're only a rough guide to a shift, since a hole makes its atom's basin swell, and the border between two atoms of one element moves easily. So a species' gain of Bader electrons overstates what the hole draws from the slab, most of all where its atom is bonded to the surface. A bond here is a distance within about 0.4 Å of the sum of two covalent radii.", "scale": "The calculation gives only differences, so each functional is made to match one measured line of each element, which no shift depends on: Hf 4f7/2 at 14.2 eV from the Fermi level in hafnium (as given by the X-Ray Data Booklet), with HSE06 made to match r²SCAN on HfCl4 gas instead; Cl 2p3/2 at 207.39 eV in HCl gas (as given by Beach, 1985); In 3d5/2 at 443.9 eV from the Fermi level in indium (as given by the X-Ray Data Booklet), with HSE06 made to match r²SCAN on InMe3 gas instead; O 1s at 539.9 eV in H2O gas (as given by Ozaki et al., 2016). ", "known_errors": "Our lab check was on OH, water and small molecules on oxides, half of them on TiO₂. r²SCAN missed 14 measured shifts between two lines of one element in one sample by 0.30 eV on average, or 11% of their mean size (HSE06 by 0.31 eV and PBEsol by 0.29 eV), and by 1.1 at most, and had the right sign in 14 of the 14 of 0.2 eV or more. It missed 4 distances between lines of unlike elements by 0.34 eV on average, or 0.16% (HSE06 by 0.26 eV and PBEsol by 0.53 eV), and by 0.5 at most. That met our own marks. It had no case like this one, with such a species on this sort of substrate, so these values' errors may be larger. A transition metal's own line in a compound is less sure: r²SCAN missed 6 measured shifts of Ti, Cr, Fe and Co between gases by 0.45 eV on average, or 18% (HSE06 by 0.30 eV). The scale of Hf and In is set in a metallic crystal, and carries over to other materials less well. On such scales r²SCAN's binding energies of gases were off from measurements by -0.1 to +0.1 eV for Sn, -1.2 to -0.3 eV for Ti, -1.1 to -0.3 eV for Cr, +0.3 to +0.4 eV for Fe and +0.2 to +0.9 eV for Co (at most 0.3%), and no other element was tested. A distance between such a line and another element's has that error too, and shifts between like compounds should be surer. On the molecules by which we chose the PAW files, r²SCAN's shifts differed on average from those of all-electron PySCF, whose whole core relaxes, by 0.04 eV for Hf (2%; 3 molecules; 0.25 eV in the final-state part alone), 0.09 eV for Cl (3%; 7 molecules; 0.03 eV in the final-state part alone), 0.04 eV for In (2%; 3 molecules; 0.08 eV in the final-state part alone) and 0.03 eV for O (2%; 8 molecules; 0.05 eV in the final-state part alone). In tests on a few insulators and semiconductors, a line moved by 0.03 eV on average and 0.16 at most with the holes twice as far apart, at the same coverage (21 holes, in PBEsol); by 0.03 eV on average and 0.10 at most with a thicker slab (9 holes, in PBEsol); by 0.01 eV on average and 0.08 at most with a finer k-mesh (15 holes, in PBEsol); by 0.03 eV on average and 0.13 at most with a cutoff of 600 eV and exact projectors (9 holes, in r²SCAN). Between our thin slabs of one compound, the distance of the substrate's own lines from each other varies by up to about 0.4 eV (0.7 in SrTiO₃). No shift of a surface species from a free molecule was checked against measurements, and such a one also has the error of the face's vacuum level. The lines are for this coverage, and include the field of the species in the other cells. In three PBEsol tests outside metals, a quarter of the coverage moved a line by 0.14 to 0.37 eV, or 14 to 27% of the species' change to the vacuum level. A line also depends on its structure: bonds 0.02 Å shorter moved one molecule's Hf 4f by 0.22 eV.", "doubts_on_the_structure": ["It counts as whole, but has 1 Hf–Cl bond stretched by over 18%, and so has gone part of the way to a reaction."], "substrate": {"about": "Its own lines are of a hole on one atom near the clean slab's middle, which is only 4 Å under its outermost atoms, moved by their initial-state shifts to the mean of that element's atoms there.", "binding_energy_eV": {"In 3d5/2": {"r²SCAN": 449.37, "HSE06": 449.38, "PBEsol": 449.3}, "O 1s": {"r²SCAN": 534.94, "HSE06": 534.9, "PBEsol": 535.11}}, "standard_deviation_of_those_atoms'_levels_in_r²SCAN_eV": {"In": 0.1, "O": 0.14}, "electronic_permittivity_in_the_slab's_middle_in_r²SCAN": 4.5, "change_of_the_vacuum_level_from_the_clean_face's_in_r²SCAN_eV": 0.66}, "lines": [{"line": "Hf 4f7/2", "atom": "Hf1", "which_is": "Hf in HfCl4, bonded to 4 Cl, and to O of the surface", "atoms_like_it_with_itself": 1, "bond_lengths_ang": {"Cl": [2.32, 2.33, 2.34, 2.88], "surface O": [1.96]}, "height_over_the_clean_face's_outermost_heavy_atom_ang": 2.1, "binding_energy_eV": {"r²SCAN": 21.99, "HSE06": 21.98, "PBEsol": 21.61}, "shifts": [{"from": "free HfCl4's Hf bonded to 4 Cl", "eV": {"r²SCAN": -2.27, "HSE06": -2.28, "PBEsol": -2.27}, "initial-state_part_in_r²SCAN_eV": -1.19, "final-state_part_in_r²SCAN_eV": -1.08}], "in_r²SCAN": {"bader_charge_without_and_with_the_hole_e": [2.39, 2.41], "species'_gain_of_bader_electrons_with_the_hole": 0.31, "correction_for_the_hole's_images_already_included_eV": 2.06}}, {"line": "Cl 2p3/2", "atom": "Cl2", "which_is": "Cl in HfCl4, bonded to Hf, and to In of the surface", "atoms_like_it_with_itself": 1, "bond_lengths_ang": {"Hf": [2.88], "surface In": [2.66]}, "height_over_the_clean_face's_outermost_heavy_atom_ang": 0.9, "binding_energy_eV": {"r²SCAN": 203.74, "HSE06": 203.72, "PBEsol": 203.72}, "shifts": [{"from": "free HfCl4's Cl bonded to Hf", "eV": {"r²SCAN": -2.39, "HSE06": -2.43, "PBEsol": -2.42}, "initial-state_part_in_r²SCAN_eV": -0.8, "final-state_part_in_r²SCAN_eV": -1.59}], "in_r²SCAN": {"bader_charge_without_and_with_the_hole_e": [-0.7, -0.01], "species'_gain_of_bader_electrons_with_the_hole": 0.23, "correction_for_the_hole's_images_already_included_eV": 1.89}}, {"line": "Cl 2p3/2", "atom": "Cl3", "which_is": "Cl in HfCl4, bonded to Hf", "atoms_like_it_with_itself": 3, "bond_lengths_ang": {"Hf": [2.34]}, "height_over_the_clean_face's_outermost_heavy_atom_ang": 2.8, "binding_energy_eV": {"r²SCAN": 203.81, "HSE06": 203.82, "PBEsol": 203.82}, "shifts": [{"from": "free HfCl4's Cl bonded to Hf", "eV": {"r²SCAN": -2.32, "HSE06": -2.33, "PBEsol": -2.31}, "initial-state_part_in_r²SCAN_eV": -1.31, "final-state_part_in_r²SCAN_eV": -1.01}], "in_r²SCAN": {"bader_charge_without_and_with_the_hole_e": [-0.62, 0.09], "species'_gain_of_bader_electrons_with_the_hole": 0.17, "range_of_the_like_atoms'_initial-state_shifts_from_this_one_eV": [-0.01, 0.06], "correction_for_the_hole's_images_already_included_eV": 2.13}}, {"line": "In 3d5/2", "atom": "In4", "which_is": "surface In bonded to 5 O, and to Cl of the species", "atoms_like_it_with_itself": 1, "bond_lengths_ang": {"O": [2.13, 2.13, 2.14, 2.16, 2.34], "species Cl": [2.66]}, "height_over_the_clean_face's_outermost_heavy_atom_ang": -0.9, "binding_energy_eV": {"r²SCAN": 449.58, "HSE06": 449.59, "PBEsol": 449.49}, "shifts": [{"from": "the substrate's own line", "eV": {"r²SCAN": 0.21, "HSE06": 0.21, "PBEsol": 0.2}, "initial-state_part_in_r²SCAN_eV": 0.14, "final-state_part_in_r²SCAN_eV": 0.07}], "in_r²SCAN": {"bader_charge_without_and_with_the_hole_e": [1.9, 2.33], "correction_for_the_hole's_images_already_included_eV": 1.74}}, {"line": "O 1s", "atom": "O5", "which_is": "surface O bonded to 3 In, and to Hf of the species", "atoms_like_it_with_itself": 1, "bond_lengths_ang": {"In": [2.31, 2.34, 2.36], "species Hf": [1.96]}, "height_over_the_clean_face's_outermost_heavy_atom_ang": 0.2, "binding_energy_eV": {"r²SCAN": 535.63, "HSE06": 535.59, "PBEsol": 535.74}, "shifts": [{"from": "the substrate's own line", "eV": {"r²SCAN": 0.69, "HSE06": 0.68, "PBEsol": 0.63}, "initial-state_part_in_r²SCAN_eV": 0.43, "final-state_part_in_r²SCAN_eV": 0.26}], "in_r²SCAN": {"bader_charge_without_and_with_the_hole_e": [-1.28, -0.8], "correction_for_the_hole's_images_already_included_eV": 1.89}}], "agreement_of_the_functionals": {"shifts_whose_sign_they_agree_on": 5, "shifts_whose_sign_they_disagree_on": 0, "their_mean_span": "0.03 eV, or 2% of the shifts' mean size"}, "clean_face's_top_atoms'_binding_energies_in_r²SCAN_eV": ["O bonded to 3 In, 0.0 Å deep: 534.11", "In bonded to 6 O, 0.8 Å deep: 448.85", "In bonded to 6 O, 1.1 Å deep: 449.18", "In bonded to 5 O, 0.9 Å deep: 449.55", "O bonded to 4 In, 1.8 Å deep: 534.76", "O bonded to 3 In, 0.4 Å deep: 534.51", "O bonded to 3 In, 0.5 Å deep: 534.94"], "structure": {"about": "In Å, with z along the outward normal. The atoms with lines are numbered, and the rest of the species and the slab's nearest atoms follow.", "cell_ang": [[14.324, 0.0, 0.0], [-7.162, 12.405, 0.0], [0.0, 0.0, 22.0]], "atoms": ["Hf1 0.00 0.00 0.00", "Cl2 -2.64 0.06 -1.16", "Cl3 -0.73 -2.11 0.70", "In4 -1.29 1.42 -3.01", "O5 0.39 0.22 -1.90", "Cl 2.19 -0.07 0.78", "Cl -0.76 1.98 0.97", "O -1.42 -0.47 -3.97", "O -3.20 1.96 -3.78", "O -1.33 3.49 -2.47", "O 0.47 2.11 -4.08", "In 2.16 1.26 -2.96", "In 0.33 -1.67 -3.32", "O 2.04 -0.61 -4.15", "In -2.93 -1.98 -3.32", "O -4.70 -0.89 -3.55", "In 0.57 4.19 -3.15", "In -3.27 4.12 -2.96", "O 3.82 0.19 -2.14", "In -5.13 1.31 -3.18", "O 1.88 -2.85 -2.48", "O -1.21 -2.93 -2.64", "O 2.17 3.22 -2.10"]}, "run_times": ["the ground state of a slab in VASP, in PBEsol and then r²SCAN and then HSE06, with its answer to a field (125 atoms): 5,914 s on 16 vCPUs (AMD EPYC).", "a core hole of a slab in VASP, in PBEsol and then r²SCAN and then HSE06, 5 runs (125 atoms): 2,489 to 3,459 s each on 16 vCPUs (AMD EPYC, Intel Xeon)."]}